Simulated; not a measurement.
{"film": "amorphous In–Ga oxide (In:Ga = 1:5)", "defect": "one added H", "series": "Added H atoms in amorphous In–Ga oxide (In:Ga = 1:5), from site to site", "method": "Plane-wave PAW DFT in our DFT code, at the one k-point (¼, ¼, ¼) and at the film's own fixed lattice. r²SCAN found the structures, with the middle of a smooth cutoff at 330 eV in the searches and then at 540 eV. HSE06, DD-PBE0 and HISS are single points at those structures, at 510 eV. DD-PBE0 has 1/ε∞ = 0.298 of exact exchange, by the film's calculated ε∞, and HISS is a double range-separated hybrid. An even number of electrons was relaxed without spin, and then tested for a lower magnetic state in r²SCAN, but in the hybrids only at saddles with a narrow gap. \"HSE06, relaxed\" is no single point, but has each structure converged again in HSE06. At each charge DFT relaxed starting structures about the site, and for a full shell that stayed there a learned potential proposed more. The lowest form at the site was taken, which needn't be the lowest in the cell. Where hops were searched, it then settled, step by step, into any lower minimum that it reaches with its electrons kept, either over less than 0.2 eV or, if that minimum is no hop away, by a way no higher than its lowest hop. Values are for the settled form unless they say otherwise. H was searched throughout one sphere, of radius 3.5 Å about an O, so its forms lie at different places. At +1 it's a hydroxyl. At −1 it was searched as H⁻ on metal, and separately as a hydroxyl beside two electrons that metals trap within 4.2 Å of the H, and a level takes the lower of those in each method unless it says otherwise. That second search mostly began by drawing two metals together as the O between them made way. It had no learned potential, hops or settling, so how fast its form arises is unknown, and charge 0 wasn't started from it. A formation energy has the Fermi level at the conduction edge, counts O from ½O₂ and H from ½H₂ at rest, and has Kumagai and Oba's correction for a charge's images. A level (q/q′) is the Fermi level at which those charges tie. Levels are counted from the same method's conduction edge in the perfect cell, with its atoms at rest, so a negative one is in the gap and a positive one in the band. That edge is at Γ, from a 2×2×2 mesh. Electrons that spread over more than a quarter of the atoms are the band's, and give no value. Atoms' shares and charges, lengths and harmonic wavenumbers are r²SCAN's. A free energy adds the ideal gas and three modes for each atom that comes or goes, and no other change in the film's vibrations or edges. To see whether the glass itself had relaxed, each full shell's form was undone, with any missing O put back in the best of up to 25 holes. A form one hop away wasn't, and may include such a gain. It's the end of one of the lowest few hops, and others may end lower. In, Ga and Zn count as bonded to O within 2.65, 2.35 and 2.5 Å, and to H within 2.45, 2.2 and 2.25. A bond to O is broken or made if it passes that by 0.15 Å on both sides. Coordinates are in Å from the O, the vacant site, the H or the middle of two H.", "film's_making": "The film is modelled by 8 cubic, periodic and stoichiometric cells of 180 atoms, with no surface and no hydrogen of their own. A learned potential cooled each from a melt, at 10 K/ps from 1,900 to 700 K, at no pressure. r²SCAN relaxed the cells to zero pressure, though a cube keeps a shear stress of about 1 GPa, and aged them: it put a vacancy (neutral, and +2) or a proton at each O, or a hydride beside each metal atom, relaxed, undid that and relaxed again, and kept any form that was over 0.04 eV lower with no O–O or metal–metal bond. A wider search can still find lower ones. A sputtered or ALD film isn't made so, and its structure may differ.", "known_errors": "At 34 sites r²SCAN's search was repeated with twice the effort and another seed. Of their 60 forms, 49 kept their energy within 0.05 eV. Seven came out lower, by up to 0.4 eV (about 30% of r²SCAN's gap), and four higher, by up to 0.75. Forms in five compositions were relaxed again in cells eight times as large, in r²SCAN at the lower cutoff and with no new search. Some bare vacancies then gave their electrons to the band, and fell by 0.4 to 1.5 eV (30% of r²SCAN's gap or more), so the small cell can hold forms that a film wouldn't. They were all three neutral ones whose filled level lay within 0.3 eV of the conduction edge, three of 13 from there to 0.7, and seven of nine at +1 within 0.6, but none of 13 deeper forms. With electrons kept at the defect, 39 levels moved by 0.05 eV (root mean square; 4% of that gap), and 81 formation energies by 0.06, but 20 others, in which more than five atoms move over 0.5 Å, by 0.18 (15%). At the same structures, 16 r²SCAN levels differed in VASP by 0.04 eV, and 40 formation energies by 0.07 (root mean squares; 3 and 5% of the gap). From each method's conduction edge, 29 levels lay on average 0.57 eV higher in r²SCAN than in the RPA with G₀W₀'s edge, and 0.40 higher in HSE06 (19 and 14% of G₀W₀'s gap). DD-PBE0's and HISS's differed from the RPA's by 2 and 5% of it (root mean squares), though their gaps are 17% wider. Those tests were made before the hydroxyl was searched at −1. With about twice the starts its energy stayed within 0.05 eV at 17 of 24 sites, fell at six, by up to 0.3 eV (about 25% of r²SCAN's gap), and rose at one, by 0.4. A site then also starts from the whole cell's other minima, which lowered about one in eight, by a median of 0.3 eV and up to 1.2. Others may be missed by as much. In cells eight times as large, 20 forms with two electrons trapped beside one H were relaxed again too. Five of the nine whose filled level lay over r²SCAN's conduction edge or within 0.3 eV of it gave them to the band, but none of 11 deeper ones. With their electrons kept, their levels moved by 0.05 eV (root mean square; 3% of r²SCAN's gap). With the hydroxyl, 13 r²SCAN levels differed in VASP by 0.02 eV (2% of the gap), and 11 lay on average 0.57 eV over the RPA's, HSE06's 0.36 over, DD-PBE0's 0.04 under and HISS's 0.06 over (19, 12, 1 and 2% of G₀W₀'s gap). The correction for images puts its whole charge at the H, which by a model of two point charges lowers its level by about 0.02 eV.", "lab_check": "We found no measured thermodynamic level or formation energy of this defect in an amorphous film, so those and their trends with composition are unchecked. r²SCAN and HSE06 make H a shallow donor in crystalline ZnO, In₂O₃ and β-Ga₂O₃, as H or muonium is observed to be, while DD-PBE0 and HISS put its (+1/−1) level 0.3 eV under β-Ga₂O₃'s conduction edge. In dense amorphous InGaZnO₄ each method makes the lowest H⁺ stabler than the lowest H⁻ up to the conduction edge, in all eight cells, and in HSE06 no neutral atom was stable at any of 58 sites, as measured carriers and muons imply. A hydroxyl beside two trapped electrons, which was searched after that check, is stabler than the cell's lowest H⁺ at the edge in one of them in DD-PBE0 and HISS, and in none in r²SCAN or HSE06. With no bar set, H⁻'s filled level there (at the 50 or so sites where it stood out from the valence band) was on average 27% shallower in HSE06 than a measured state that grows with H but may be OH's, and 3 to 6% deeper in HISS and DD-PBE0. Five of hydrogen's harmonic wavenumbers in crystalline ZnO and In₂O₃ were 5.3% from measured ones in r²SCAN (root mean square, with the stretches' anharmonicity taken out), which just misses our bar of 5%. HSE06's gap of amorphous InGaZnO₄ is 21% under measured ones, and DD-PBE0's and HISS's are 8 to 9% over.", "cell": {"atoms": "In12 Ga60 O108", "side_Å": 12.98, "film's_density_g/cm³": 5.5}, "site": "cell 8, site 99, an O that was chosen at random, apart from its cell's others", "cell's_gap_eV": {"r²SCAN": 1.92, "HSE06": 3.04, "DD-PBE0": 4.22, "HISS": 4.04, "HSE06, relaxed": 3.08}, "calculated_static_permittivity_in_the_correction": 11.8, "charges": [{"charge": "+1", "starting_structures": "62, of which 17 went to another place or bonding", "hydrogen_is": "a hydroxyl", "hydrogen": [{"nearest_O_Å": 0.981, "next_O_Å": 1.86, "between_those_O_Å": 2.79, "nearest_O's_metals": "Ga at 2.00 Å (5 O), In at 2.23 Å (6 O), Ga at 2.26 Å (6 O)", "Bader_charge_e": 0.61}], "from_the_chosen_site_Å": 2.4, "film's_change": {"furthest_move": "O by 0.58 Å", "move_over_0.5_Å": "1 O", "bonds_broken": "1 Ga–O", "bonds_made": "1 In–O"}, "atoms_within_3.5_Å_xyz": "H 0.00 0.00 0.00; O -0.63 -0.16 0.73; O 1.36 -0.39 -1.20; Ga -2.39 -0.27 -0.23; O -1.58 0.27 -1.85; Ga 0.73 -2.11 -1.39; Ga 0.14 -1.99 1.82; O -0.38 -2.68 0.02; In -0.29 1.14 2.51; In 2.83 -0.09 0.39; O 1.80 1.47 1.81; O 2.07 -1.71 1.44; Ga 1.86 1.11 -2.27; O -2.90 1.38 0.42; O 2.61 1.80 -0.68; O 0.34 -0.75 3.15", "H's_wavenumbers_cm⁻¹": [3413, 1056, 882], "formation_energy_eV": {"r²SCAN": -0.48, "HSE06": -0.28, "DD-PBE0": 0.18, "HISS": 0.0, "HSE06, relaxed": -0.25}, "of_which_the_images'_correction_in_r²SCAN_eV": 0.08}, {"charge": "0", "searched_without": "any start from the hydroxyl beside trapped electrons, which with one electron may be a form too, and the lowest", "starting_structures": "2, of which 1 trapped their charge elsewhere in the film and 1 gave electrons to the conduction band", "no_form": "r²SCAN found none here, and the hybrids weren't tried."}, {"charge": "−1", "searched_as": "H⁻ on metal", "starting_structures": "45, of which 11 went to another place or bonding and 3 gave electrons to the conduction band", "hydrogen_is": "H on metal", "hydrogen": [{"nearest_O_Å": 2.429, "its_metals": "Ga at 1.53 Å (3 O), In at 2.19 Å (5 O)", "Bader_charge_e": -0.41}], "from_the_chosen_site_Å": 2.95, "film's_change": {"furthest_move": "O by 1.68 Å", "move_over_0.5_Å": "3 O", "bonds_broken": "1 Ga–O", "bonds_made": "1 In–O and 1 Ga–O"}, "atoms_within_3.5_Å_xyz": "H 0.00 0.00 0.00; Ga -0.47 -1.42 -0.31; In 1.47 0.77 1.43; O 2.29 0.65 -0.48; O -1.81 0.46 1.89; O 0.88 -0.98 2.34; O -1.22 -1.36 -1.97; O 0.81 2.57 0.33; Ga 1.21 2.00 -1.40; O -1.65 -2.04 1.00; O -2.63 0.89 -0.80; O -0.03 1.06 -2.73; O 0.72 -2.86 -0.37; Ga -1.89 0.38 -2.44; Ga -1.11 -1.13 2.73", "H's_wavenumbers_cm⁻¹": [2061, 799, 645], "formation_energy_eV": {"r²SCAN": 0.79, "HSE06": 0.62, "DD-PBE0": 0.08, "HISS": 0.17, "HSE06, relaxed": 0.6}, "of_which_the_images'_correction_in_r²SCAN_eV": 0.12, "to_add_for_a_free_energy_eV": {"for its H, against 0.05 bar of H₂": {"100 °C": 0.33}}}, {"charge": "−1", "searched_as": "a hydroxyl beside two trapped electrons", "starting_structures": "87, of which 23 went to another place or bonding, 15 gave electrons to the conduction band and 4 trapped their charge elsewhere in the film. The structure given was relaxed from a minimum of another search in this cell", "hydrogen_is": "a hydroxyl", "hydrogen": [{"nearest_O_Å": 0.982, "next_O_Å": 2.07, "between_those_O_Å": 2.94, "nearest_O's_metals": "Ga at 2.01 Å (5 O), Ga at 2.10 Å (5 O), In at 2.45 Å (5 O)", "Bader_charge_e": 0.61}], "trapped_electrons": {"of_the_highest_filled_level": "Ga with 3 O has 21% (and gains 0.67 e), In with 5 O has 16% (and gains 0.48 e)", "closest_of_those_metals": "Ga–In at 2.60 Å, against 3.24 in the perfect film"}, "from_the_chosen_site_Å": 2.45, "film's_change": {"furthest_move": "O by 1.64 Å", "move_over_0.5_Å": "6 O, 2 Ga and 1 In", "bonds_broken": "2 In–O and 1 Ga–O", "bonds_made": "4 In–O and 2 Ga–O"}, "atoms_within_3.5_Å_xyz": "H 0.00 0.00 0.00; O 0.69 -0.31 -0.62; O -1.30 -0.51 1.53; Ga 0.19 -2.34 -0.47; O -2.15 -0.06 -1.08; Ga 1.12 1.17 -1.92; O 1.10 -1.99 1.26; In 2.48 -0.40 1.05; O 1.43 2.33 -0.48; O 1.25 1.21 2.27; Ga -2.92 -0.60 0.57; Ga -1.38 -0.55 -2.74; O -0.66 -2.26 -2.11; Ga -0.58 -2.13 2.36; O -1.24 -3.00 0.64; In -0.80 0.79 3.12; O 0.34 0.06 -3.34; Ga 1.39 2.84 1.32", "H's_wavenumbers_cm⁻¹": [3452, 1057, 767], "trapped_electrons'_Kohn–Sham_level_eV": {"r²SCAN": -1.36, "HSE06": -2.12, "DD-PBE0": -3.19, "HISS": -2.8, "HSE06, relaxed": -2.17}, "formation_energy_eV": {"r²SCAN": 0.15, "HSE06": 0.03, "DD-PBE0": -0.41, "HISS": -0.08, "HSE06, relaxed": 0.01}, "of_which_the_images'_correction_in_r²SCAN_eV": 0.12, "relaxed_at_+1,_in_r²SCAN_at_the_lower_cutoff": {"over_the_form_given_at_+1_eV": 0.64, "film's_furthest_atom_from_its_first_place_Å": 1.81}}], "level_(+1/−1)_from_the_conduction_edge_eV": {"r²SCAN": 0.31, "HSE06": 0.16, "DD-PBE0": -0.29, "HISS": -0.04, "HSE06, relaxed": 0.13}, "that_level_with_each_form_at_−1_eV": {"searched as H⁻ on metal": {"r²SCAN": 0.64, "HSE06": 0.45, "DD-PBE0": -0.05, "HISS": 0.08, "HSE06, relaxed": 0.42}, "searched as a hydroxyl beside two trapped electrons": {"r²SCAN": 0.31, "HSE06": 0.16, "DD-PBE0": -0.29, "HISS": -0.04, "HSE06, relaxed": 0.13}}, "stable_charge_at_the_conduction_edge,_before_any_hop": {"r²SCAN": "+1", "HSE06": "+1", "DD-PBE0": "−1", "HISS": "−1", "HSE06, relaxed": "+1"}, "those_methods_agree_on_it": false, "notes": ["In the second form at −1, the film doesn't go back once the defect is undone, but in r²SCAN stays 0.51 eV over where it began."], "note_on_the_runs": "A run of rough relaxations has up to four, with the time of all and the steps of the longest.", "run_times": ["rough r²SCAN relaxations of a search, in our DFT code, 21 runs (180 to 181 atoms): 34 to 626 s each on 8 vCPUs (AMD EPYC, Intel Xeon).", "relaxations with a learned potential, and not DFT, 2 runs (181 atoms): 5 to 12 s each on one shared H100.", "rough r²SCAN relaxations of a search, in our DFT code, 37 runs (180 to 181 atoms): 87 to 1,925 s each on 4 vCPUs (AMD EPYC, Intel Xeon).", "r²SCAN relaxation and single point, in our DFT code, 6 runs (180 to 181 atoms): 172 to 702 s each on 8 vCPUs (AMD EPYC, Intel Xeon).", "single points in HSE06, DD-PBE0, HISS, with the search for lower states, in our DFT code, 4 runs (180 to 181 atoms): 41 to 87 s each on one H100.", "HSE06 relaxation and single point, in our DFT code, 4 runs (180 to 181 atoms): 24 to 28 s each on one H100.", "r²SCAN force constants by finite differences, in our DFT code, 3 runs (181 atoms): 380 to 421 s each on 8 vCPUs (AMD EPYC, Intel Xeon).", "the molecule H₂ in each method, in our DFT code (2 atoms): 52 s on one H200.", "single points in r²SCAN, HSE06, DD-PBE0, HISS, with the search for lower states, in our DFT code (180 atoms): 133 s on one H100.", "single points in HSE06, with the search for lower states, in our DFT code (180 atoms): 40 s on one H100."]}